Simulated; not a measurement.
{"property": "binding energies and charge levels of a defect pair", "host": "zinc-blende CdTe", "formula": "CdTe", "space_group": "F-43m", "defect": "Cl on a site of Te next to P on a site of Te", "symbol": "Cl_Te–P_Te", "method": "The defects' values and the gaps are calculated by DFT, and not measured. The main ones are the hybrid HSE06's, with r²SCAN's beside them where those were obtained. The program is the DFT code (and for some runs version 0.2.0), a plane-wave PAW code, at 420 eV, with one mean-value k-point in each supercell. In every functional the cell is held at r²SCAN's lattice, and the host's sites and the distances between them are r²SCAN's. At each charge r²SCAN relaxed many starts in the small cell (sites, bonds made or broken, spins and random moves), and the best of those in the main cell. HSE06 then relaxed the best few at the charges that might be stable, with further starts where a carrier might settle on one atom. Charged cells have Kumagai and Oba's correction (Phys. Rev. B 89, 195205), by our own code, with the static permittivity. Band edges are the perfect crystal's in the same functional, a hybrid's from a coarse mesh plus r²SCAN's change to a fine one, and they aren't shifted to the measured gap. As a check of the size, r²SCAN's lowest structures were relaxed again in the large cell. There is no spin–orbit coupling, dispersion term or vibrational energy. Each run's spin is collinear and fixed. Open shells with no net spin were tried only on dangling bonds in a covalent crystal, or where some moments had turned over by themselves. Holes on separate anions were mostly tried only with parallel spins, so their net spin is undecided.", "known_error": "Against 60 measured levels of pairs, most of them in Si and none a deep one in an oxide, this method's HSE06 missed by 0.09 eV on average and by at most 0.42, so close levels or spins may be in the wrong order, and 14 of the 60 came out metastable or at or beyond a band's edge. Against 18 measured binding energies HSE06 missed by 0.21 eV on average and by at most 0.74, nearly always binding too strongly. Other functionals' values weren't checked against measurements. Levels in wide-gap oxides and nitrides are probably less sure, since they move with the share of exact exchange. The large cell moved about 95% of r²SCAN's levels and bindings by 0.09 eV or less, though it tends to move a layered host's further. Searching 61 defects again, with three times the random moves, found a lower state in HSE06 for 5 of them, by 0.2 to 0.5 eV, and at 7 of 183 stable charges.", "definitions": "The two parts are nearest neighbours of their kinds of site, and an interstitial lies beside its partner or on an atom beside it. A binding energy is the separate parts' energy less the pair's, so it's positive where they attract. At a fixed charge the parts share it in the cheapest way that their counted states allow, which may leave a hole (h⁺) or an electron (e⁻) to the crystal. At a given Fermi level each has its own stable charge, and electrons come and go at that level. A neutral defect is the lowest of its neutral state and its charged ones with their carriers given to the crystal, at the band's edge or self-trapped. Each charge has the lowest sites, shape and spin that were found for it, so a level may join states on unlike sites. Levels are thermodynamic. Stable charges, structures and unlabelled values are HSE06's. A level at or just beyond an edge is of a localised state, and may lie inside the real gap, above all where HSE06's is too narrow. Another functional's values are for the same charges, from its own valence band, and may lie outside its own gap. They're left out where no such state was obtained in it, or its lowest isn't counted. A state isn't counted if a carrier has over 30% of its weight spread on the far half of the atoms, so shallow, hydrogen-like levels are missing, and such a donor or acceptor shows as charged across the gap. Nor is one in which the host breaks down at an extreme charge, by joining its anions with more holes than the parts bring or by further atoms leaving their sites, though most that have a milder charge's shape do count, as do most pairs with v_O at +2. Such states weren't searched in full. A state's energy is its cell's less the perfect cell's, with its electrons exchanged at the valence band's top and no reservoir for its atoms. Its nearest atoms are in Å from its middle. An atom's moment is the spin in its share of the cell, which can be a neighbour's dangling bond's. A small v is a vacancy.", "notes_with_values_in_HSE06_unless_they_name_another_method": ["Some of these results are doubtful; see the notes after them."], "band_gap_eV": {"HSE06": 1.51, "r2SCAN": 1.17}, "binding_energies": {"at_fixed_charge": [{"reaction": "Cl_Te(+1) + P_Te(+1) → Cl_Te–P_Te(+2)", "binding_eV": {"HSE06": 0.15}}, {"reaction": "Cl_Te(+1) + P_Te(-1) → Cl_Te–P_Te(0)", "binding_eV": {"HSE06": 0.39, "r2SCAN": 0.35, "r2SCAN_in_the_large_cell": 0.35}}], "by_fermi_level_in_HSE06": [{"fermi_level": "the valence band's top", "reaction": "Cl_Te(+1) + P_Te(+1) → Cl_Te–P_Te(+2)", "binding_eV": {"HSE06": 0.15}}, {"fermi_level": "mid-gap", "reaction": "Cl_Te(+1) + P_Te(-1) → Cl_Te–P_Te(0)", "binding_eV": {"HSE06": 0.39}}, {"fermi_level": "the conduction band's bottom", "reaction": "Cl_Te(+1) + P_Te(-1) → Cl_Te–P_Te(0)", "binding_eV": {"HSE06": 0.39}}], "between_neutral_defects_in_HSE06": {"binding_eV": {"HSE06": 1.9}, "with_their_carriers_in_the_crystal": ["Cl_Te(+1)", "P_Te(-1)"]}}, "stable_charges_in_HSE06": [2, 0], "charge_transition_levels": [{"transition": "(+2/0)", "above_valence_band_eV": {"HSE06": 0.01, "r2SCAN": -0.31, "r2SCAN_in_the_large_cell": -0.32}, "below_conduction_band_in_HSE06_eV": 1.5}], "parts_alone": {"Cl_Te": {"stable_charges_in_HSE06": [1], "charge_transition_levels": []}, "P_Te": {"stable_charges_in_HSE06": [1, -1], "charge_transition_levels": [{"transition": "(+1/-1)", "above_valence_band_eV": {"HSE06": 0.13}, "below_conduction_band_in_HSE06_eV": 1.38}]}}, "states": [{"method": "HSE06", "charge": 2, "stable_for_fermi_levels_eV": [0.0, 0.01], "net_spin_μB": 0, "structure": "One Te lies between the sites, with 1 P at 2.55 Å and 3 Cd at 2.84 to 3.09 Å. One P lies between the sites, with 3 Cd at 2.54 to 2.60 Å and 1 Te at 2.55 Å. One Cl lies 0.32 Å from a 4-fold site of Te, with 3 Cd at 2.69 to 2.81 Å. A 4-fold site of Te is empty, 3.68 Å from the Te, 1.20 Å from the P and 4.87 Å from the Cl. A 4-fold site of Te is empty, 1.12 Å from the Te, 3.57 Å from the P and 4.87 Å from the Cl. The two empty sites are 4.64 Å apart.", "energy_eV": {"HSE06": 12133.048}, "of_which_Kumagai_Oba_correction_eV": 0.232, "nearest_atoms": ["Te 0.57 0.35 -1.27", "P -1.24 0.40 0.52", "Cl 1.46 -2.51 1.48", "Cd -0.72 2.84 0.03", "Cd -0.33 -0.69 2.65", "Cd -3.39 -0.73 -0.39", "Cd 2.85 -0.92 -0.18", "Cd 3.00 -4.13 3.03", "Cd -0.54 -0.96 -3.62", "Cd 3.22 2.90 -4.00", "Cd -4.06 2.93 3.28", "Cd -0.69 -4.44 -0.67"]}, {"method": "HSE06", "charge": 0, "stable_for_fermi_levels_eV": [0.01, 1.51], "net_spin_μB": 0, "structure": "One Cl lies 0.32 Å from a 4-fold site of Te, with 3 Cd at 2.77 to 2.81 Å. One P lies on a 4-fold site of Te, with 4 Cd at 2.47 to 2.53 Å. Those two atoms are 4.96 Å apart.", "energy_eV": {"HSE06": 12133.073}, "of_which_Kumagai_Oba_correction_eV": 0, "nearest_atoms": ["Cl 0.08 1.75 1.75", "P -0.08 -1.75 -1.75", "Cd -1.83 -0.52 -0.52", "Cd 1.33 -3.20 -0.25", "Cd 1.33 -0.25 -3.20", "Cd -1.54 -3.21 -3.21", "Cd -1.71 3.24 3.24", "Cd 1.60 -0.07 3.24", "Cd 1.60 3.24 -0.08"]}], "search": {"charges_tried": [-2, -1, 0, 1, 2, 3, 4], "r2SCAN_relaxations_in_the_small_cell": 346, "r2SCAN_relaxations_in_the_main_cell": 38, "HSE06_relaxations": 4}, "host_crystal": {"lattice": "relaxed in r²SCAN", "primitive_cell_Å": ["3.2787 -3.2787 0.0000", "-3.2787 0.0000 -3.2787", "3.2787 3.2787 0.0000"], "atoms_Å": ["Cd 0.0000 0.0000 0.0000", "Te 1.6394 -1.6394 -1.6393"], "static_permittivity_in_r2SCAN_xx_yy_zz": [10.7, 10.7, 10.7], "supercells": {"small": {"atoms": 64, "nearest_image_Å": 13.1}, "main": {"atoms": 216, "nearest_image_Å": 19.7, "matrix": [[-3, -6, -3], [-3, 0, 3], [-3, 0, -3]], "k_point": [0.23, -0.23, -0.25]}, "large": {"atoms": 304, "nearest_image_Å": 24.1}}}, "notes_on_the_results": {"notes_with_values_in_HSE06_unless_they_name_another_method": ["Cl_Te–P_Te(+2) has more of the host's atoms off their sites than at 0, so its further carriers may be held by the rearranged host as much as by the defect.", "For Cl_Te–P_Te(+1), 2 of 2 relaxations in HSE06 gave no result, so a lower state may be missing.", "P_Te(+1) has more of the host's atoms off their sites than at -1, so its further carriers may be held by the rearranged host as much as by the defect.", "For P_Te(0), 4 of 4 relaxations in HSE06 gave no result, so a lower state may be missing."]}, "run_times": ["search of many r²SCAN relaxations, four at a time, in the small cell, 11 runs (64 atoms): 2,626 to 6,060 s each on 16 vCPUs (AMD EPYC).", "r²SCAN relaxation, in the main cell, 39 runs: 7 to 51 s each on one H100.", "HSE06 band edges, in the primitive cell (2 atoms): 16 s on 32 vCPUs (AMD EPYC).", "r²SCAN band edges, in the primitive cell, 2 runs (2 atoms): 8 to 29 s each on 32 vCPUs (AMD EPYC).", "HSE06 relaxation, in the main cell, 3 runs: 29 to 39 s each on one H100.", "HSE06 relaxation, in the main cell, which ended unfinished, 2 runs: 256 to 329 s each on 16 vCPUs (AMD EPYC).", "HSE06 run in the DFT code that was repeated with more memory, which ended unfinished, 2 runs: 1,152 to 4,866 s each on 60 vCPUs (Intel Xeon).", "r²SCAN relaxation, in the large cell, 3 runs: 12 to 25 s each on one H100."]}